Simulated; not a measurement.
{"formula": "SrThBr6", "space_group": "Pmma", "property": "refractive index and optical absorption", "method": {"name": "r²SCAN+rVV10 by independent particles, moved to HSE06's gap, without excitons, local fields, phonons or spin–orbit coupling", "program": "dft", "known_error": "In our tests on 54 crystals with direct gaps over 1.2 eV, it missed the refractive index measured below the gap by 3% on average, while Abbe numbers were about a quarter too high, and absorption near the edge was often only half the measured."}, "notes": ["Local fields would lower the index and the absorption most for light polarised perpendicular to its layers. In our tests on four layered semiconductors, that index less the one within the layers was 0.2 to 0.6 too high, so a large birefringence may be half the real one, and a small one many times too small or of the wrong sign.", "The onsets share the error of HSE06's gap. In our tests on 150 semiconductors to which it gave 1 to 4 eV, HSE06 missed the measured gap by 0.3 eV on average, and was up to about 1 eV too narrow in ionic ones.", "The remaining notes are on the crystal's structure and ground state.", "The gap of a halide in r²SCAN+rVV10 is typically 25 to 35% too narrow, by our tests.", "With spin–orbit coupling a gap in r²SCAN+rVV10 is usually too narrow, so it needn't be nearer the real one than the gap without."], "caution": "Some of these results are doubtful; see the notes after them.", "values": {"refractive_index_at_long_wavelengths": 2.04, "electronic_permittivity": 4.16, "refractive_index_at_589_nm": 2.1, "refractive_index_at_589_nm_by_polarisation": {"along a": 2.1, "along b": 2.14, "along c": 2.07}, "birefringence_at_long_wavelengths": 0.062, "birefringence_at_589_nm": 0.069, "abbe_number": 23, "onset_of_direct_absorption_at_1_per_μm_eV": 4.13, "onset_above_band_gap_eV": 0.33, "onset_of_direct_absorption_at_10_per_μm_eV": 4.31, "direct_absorption_at_589_nm_per_μm": 0, "efficiency_of_an_ideal_solar_cell_0.5_μm_thick_by_direct_absorption_percent": 0.0}, "structure": {"cell": {"a": 9.215, "b": 4.387, "c": 11.785}, "sites": [["Sr", "2e", 0.25, 0, 0.2379], ["Th", "2f", 0.25, 0.5, 0.7657], ["Br", "2e", 0.25, 0, 0.592], ["Br", "2f", 0.25, 0.5, 0.0487], ["Br", "4i", 0.0672, 0, 0.8638], ["Br", "4j", 0.0491, 0.5, 0.3483]], "relaxed_in": "r²SCAN+rVV10", "starting_structure": "a calculated one from the Materials Project"}, "ground_state": {"method": "r²SCAN+rVV10", "program": "dft", "energy_above_hull_meV_per_atom": 32, "magnetic_order": "none"}, "notes_on_the_results": {"notes": ["Every transition is moved up by 0.89 eV, which makes the least direct gap 3.81 eV, as in HSE06. That is also its band gap.", "The transition across r²SCAN+rVV10's least direct gap, at Γ, is forbidden or nearly so: its Kane energy 2|p|²/m is under 0.01 eV. The first transition at that point whose mean Kane energy is 1 eV or more lies 2.07 eV higher.", "Direct absorption that is under 1 per μm, but can still matter in a thick piece, begins at the least direct gap of 3.81 eV.", "The polarisations' onsets lie close together: their spread, from where one reaches 1 per μm to where all do, is 0.05 eV.", "Up to 11 eV, the mean ε₂, smoothed, has peaks of 2.4 at 4.6 eV and 6.9 at 8.5 eV.", "Spin–orbit coupling, which is left out, narrows the least direct gap by 0.13 eV, and may move the onsets by as much."]}, "run_times": {"this_property": ["HSE06 single point with band energies (16 atoms, 30 k-points, bands at 6 k-points): 25 s on 32 vCPUs (AMD EPYC).", "r²SCAN+rVV10 single point with independent-particle optics, 2 runs (16 atoms, 40 k-points): 72 s (1 k-point for the optics, 70 empty bands) and 18 min (118 empty bands) on 4 vCPUs (Intel Xeon).", "Together these used 90 vCPU-minutes."]}}